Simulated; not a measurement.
{"formula": "RbFe2Te3", "space_group": "Cmcm", "property": "refractive index and optical absorption", "method": {"name": "r²SCAN+rVV10 by independent particles, moved to HSE06's gap, without excitons, local fields, phonons or spin–orbit coupling", "program": "dft", "known_error": "We have no test on magnets, and in our tests on 54 other crystals with direct gaps over 1.2 eV, it missed the refractive index measured below the gap by 3% on average."}, "notes": ["In a magnet one shift for all transitions is crude, and those within an ion's own shell, which colour many such crystals, are missing. Its magnetic order, with its orbitals, has less symmetry than the given structure, and so adds to any difference between polarisations. Domains, or warmth, would average that part out. If p, d or f levels of Te form a band edge, spin–orbit coupling mixes them, which can brighten a weak or forbidden transition, though not one that parity forbids, and can shrink the spread between polarisations.", "HSE06 can open a false gap in a magnetic chalcogenide, pnictide or intermetallic compound of V, Cr, Fe, Co or Ni that is really a metal, or make a real gap far too wide: in one of our tests three times the measured one.", "The onsets share the error of HSE06's gap. In our tests on 44 magnetic insulators of 3d metals, HSE06 missed the measured gap, mostly an edge of absorption, by 0.7 eV on average, and was usually too wide.", "The remaining notes are on the crystal's structure and ground state.", "r²SCAN's large moments can open a gap in a chalcogenide or pnictide of Fe, Co or Ni that is really a metal, as FeSe is, though a real gap may also be over twice as wide.", "r²SCAN+rVV10 can choose the wrong magnetic order, or give one to a crystal that really has none."], "caution": "Some of these results are doubtful; see the notes after them.", "values": {"refractive_index_at_long_wavelengths": 2.95, "electronic_permittivity": 8.71, "refractive_index_at_589_nm": 3.58, "refractive_index_at_589_nm_by_polarisation": {"along a": 3.84, "along b": 3.41, "along c": 3.54}, "birefringence_at_long_wavelengths": 0.294, "birefringence_at_589_nm": 0.46, "abbe_number": null, "onset_of_direct_absorption_at_1_per_μm_eV": 1.51, "onset_above_band_gap_eV": 0.16, "onset_of_direct_absorption_at_10_per_μm_eV": 1.77, "direct_absorption_at_589_nm_per_μm": 31, "efficiency_of_an_ideal_solar_cell_0.5_μm_thick_by_direct_absorption_percent": 27.8}, "structure": {"cell": {"a": 9.967, "b": 12.558, "c": 6.022}, "sites": [["Rb", "4c", 0, 0.1577, 0.25], ["Fe", "8e", 0.3636, 0, 0], ["Te", "4c", 0, 0.6305, 0.25], ["Te", "8g", 0.2223, 0.881, 0.25]], "relaxed_in": "r²SCAN+rVV10", "starting_structure": "a calculated one from the Materials Project"}, "ground_state": {"method": "r²SCAN+rVV10", "program": "dft", "energy_above_hull_meV_per_atom": 0, "magnetic_order": "antiferromagnetic"}, "notes_on_the_results": {"notes": ["Every transition is moved up by 0.61 eV, which makes the least direct gap 1.45 eV, as in HSE06. The band gap in HSE06 is 1.35 eV, and without phonons nothing is absorbed between the two.", "The transition across r²SCAN+rVV10's least direct gap is weak: its Kane energy 2|p|²/m is 0.10 eV, as a mean over polarisations (0.00 along a, 0.00 along b and 0.31 along c). No transition at that point up to 3.0 eV higher has a mean Kane energy of 1 eV.", "Some polarisation reaches 1 per μm at 1.46 eV, and at 1.67 eV all of them do, a spread of 0.21 eV. By axis, it is first reached at 1.57 eV along a, 1.66 eV along b and 1.46 eV along c.", "Up to 8 eV, the mean ε₂, smoothed, has peaks of 10 at 2.6 eV and 7.0 at 6.6 eV.", "Light of 589 nm lies above the direct gap, so the index there is the real part of a complex one, which we haven't tested and which can change fast with the wavelength. The mean index doesn't rise from 656 nm to 486, where it is 4.02 and 3.19, so it has no Abbe number.", "Sunlight (AM1.5G) offers 34.5 mA/cm² above the band gap of 1.35 eV, of which a film 500 nm thick on a mirror, with no reflection at its front, absorbs 28.7 by direct transitions. With only the radiative loss of a perfect absorber with that gap, a film's efficiency would be 27.8%.", "The order of its spins splits polarisations that the given structure makes alike, so the spread of the onsets is unsure, and the birefringence may owe something to that order."]}, "run_times": {"this_property": ["HSE06 single point with band energies (24 atoms, 12 k-points, bands at 10 k-points, spin-polarised): 2.3 min on 32 vCPUs (AMD EPYC).", "r²SCAN+rVV10 single point with independent-particle optics, 2 runs (24 atoms, 48 k-points, spin-polarised): 2.6 min (1 k-point for the optics, 79 empty bands) and 66 min (171 empty bands) on 16 vCPUs (AMD EPYC).", "Together these used 20 vCPU-hours."]}}